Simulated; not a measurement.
{"formula": "MgTi2Ta", "space_group": "P4/mmm", "property": "relaxed structure and formation energy", "method": {"name": "r²SCAN", "program": "dft", "known_error": "On alloys and other crystals with few anions or none in our tests, it missed measured formation enthalpies by 0.05 eV per atom and volumes by 1.5% on average. Its competing phases and elements may have used any of our builds. Put on one zero, their energies agreed within 0.13 meV per atom in nine of ten, but about one magnetic run in fifty ended in another state."}, "notes": ["DFT took every step of the relaxation. No distortion of lower symmetry was looked for, except any that an order of spins or orbitals brings, so the crystal may be unstable against one.", "The values with spin–orbit coupling rest on a further run, with no atom moved and the spins started along c. All the others leave it out.", "The hull is built from a list of measured and predicted phases of these elements, in the same method. Most of those were relaxed by a learned potential and then loosely by DFT, which in a few left the potential's cell as it was.", "In our tests the cohesive energies of 22 transition metals missed by 0.4 eV per atom on average, and a compound carries its elements' errors in proportion.", "The states at the Fermi level are averaged over about 0.1 eV.", "The formation energy is relative to hcp Mg, ω-Ti (lower in r²SCAN than its usual form) and bcc Ta.", "Our list of phases has no other structure of this formula, so none was compared."], "caution": "Some of these results are doubtful; see the notes after them.", "values": {"formation_energy_eV_per_atom": 0.113, "energy_above_hull_meV_per_atom": 116, "cohesive_energy_eV_per_atom": 4.65, "band_gap_eV": 0.0, "states_at_fermi_level_per_eV_per_atom": 1.06, "unenhanced_sommerfeld_coefficient_mJ_per_K2_per_mol_of_atoms": 2.51, "density_g_per_cm3": 6.68, "volume_Å3_per_atom": 18.72, "magnetic_order": "antiferromagnetic", "kind_of_order_is_decided_in_this_method": true, "net_moment_μB_per_formula_unit": 0.0, "formation_energy_with_spin_orbit_eV_per_atom": 0.11, "band_gap_with_spin_orbit_eV": 0.0, "states_at_fermi_level_with_spin_orbit_per_eV_per_atom": 1.06, "dimensions_of_bonding": 3, "is_polar": false, "nearest_neighbours_Å": {"Ti–Ta": 2.79, "Mg–Ti": 3.02}, "neighbours": {"Mg": "8 Ti at 3.02 Å and 4 Mg at 3.29 Å", "Ti": "4 Ta at 2.79 Å, 4 Mg at 3.02 Å and 5 Ti (1 at 3.06 and 4 at 3.29 Å)", "Ta": "8 Ti at 2.79 Å and 4 Ta at 3.29 Å"}, "shortest_distances_of_other_pairs_Å": {"Mg–Ta": 3.45}, "lowest_mixture_of_other_formulas": [{"formula": "Ti", "share_of_atoms": 0.5}, {"formula": "Ta", "space_group": "P-42_1m", "share_of_atoms": 0.25, "formation_energy_eV_per_atom": -0.01, "lies_below_the_elements_reference": true, "structure_is_from": "the Materials Project"}, {"formula": "Mg", "share_of_atoms": 0.25}], "energy_above_that_mixture_meV_per_atom": 116, "lower_form_from_a_second_start": {"space_group": "P4/mmm", "cell": {"a": 2.834, "c": 9.323}, "sites": [["Mg", "1a", 0, 0, 0], ["Ti", "2h", 0.5, 0.5, 0.266], ["Ta", "1b", 0, 0, 0.5]]}}, "structure": {"cell": {"a": 3.294, "c": 6.902}, "sites": [["Mg", "1a", 0, 0, 0], ["Ti", "2h", 0.5, 0.5, 0.2785], ["Ta", "1b", 0, 0, 0.5]], "relaxed_in": "r²SCAN", "before_relaxation": {"source": "a calculated one from the Alexandria database", "space_group": "P4/mmm", "cell": {"a": 3.303, "c": 6.854}, "sites": [["Mg", "1a", 0, 0, 0], ["Ti", "2h", 0.5, 0.5, 0.2804], ["Ta", "1b", 0, 0, 0.5]]}}, "notes_on_the_results": {"notes": ["Started from a learned potential's guess instead, DFT relaxes the crystal into another form, with space group P4/mmm and 18.71 Å³ per atom, which is 11 meV per atom lower, and which the energy above the hull doesn't count. That form is antiferromagnetic, with moments of up to 0.48 μB within atomic spheres.", "Neighbours in that form: Mg has 4 Mg at 2.83 Å and 8 Ti at 3.19 Å [cuboctahedron]. Ti has 4 Ti at 2.83 Å, 4 Ta at 2.96 Å and 4 Mg at 3.19 Å [cuboctahedron]. Ta has 4 Ta at 2.83 Å and 8 Ti at 2.96 Å [cuboctahedron].", "The other values and the later notes are of the crystal, and not of that form.", "DFT often gives a metal weak moments that the real one lacks, so this one's may not be real."]}, "run_times": {"relaxation_and_ground_state": ["The learned potential PET-MAD, first guess at the structure, which DFT may not use (4 atoms): 11 s on 4 vCPUs (Intel Xeon).", "r²SCAN single point, 25 runs: from 4 s (4 atoms, 432 k-points, light settings) to 37 s (8 atoms, 256 k-points, spin-polarised, light settings) on 4 vCPUs, summing to 4.9 min.", "r²SCAN single point, 2 runs (8 atoms, spin-polarised): 16 s (1,600 k-points) and 39 s (1,372 k-points) on 16 vCPUs.", "r²SCAN relaxation, 5 runs (4 atoms): from 6 s (192 k-points, 4 steps) to 24 s (486 k-points, spin-polarised, 5 steps) on 4 vCPUs, summing to 64 s.", "r²SCAN relaxation, 7 runs: from 8 s (4 atoms, 2,744 k-points, 5 steps) to 34 s (4 atoms, 2,890 k-points, spin-polarised, 10 steps) on 16 vCPUs (AMD EPYC), summing to 2.0 min.", "r²SCAN single point with band energies (8 atoms, 1,372 k-points, bands at 157 k-points, spin-polarised): 19 s on 16 vCPUs (AMD EPYC).", "r²SCAN single point with density of states (8 atoms, 245 k-points, 1,960-point k-mesh for the density of states, spin-polarised): 12 s on 16 vCPUs (AMD EPYC).", "r²SCAN+SOC single point with density of states (8 atoms, 245 k-points, 1,960-point k-mesh for the density of states): 49 s on 16 vCPUs (Intel Xeon).", "Together these used 93 vCPU-minutes."]}}